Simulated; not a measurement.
{"formula": "NaAcCl4", "space_group": "I4_1/amd", "property": "effective masses", "method": {"name": "r²SCAN+rVV10 without spin–orbit coupling or phonons, as the bare bands' conductivity masses, averaged over each edge's carriers at 300 K", "program": "The DFT code and BoltzTraP2 26.3.1", "known_error": "In our tests against HSE06 with spin–orbit coupling, r²SCAN's mean masses were 8% off for the electrons of 12 semiconductors and 13% off for the holes of nine, which were mostly too light."}, "notes": ["A carrier's mass is the harmonic mean over directions.", "The distance to the next band is the least at one k-point, among the states within 0.1 eV of the edge.", "Coordinates of k are in the reciprocal axes of the conventional cell.", "The remaining notes are on the crystal's structure and ground state.", "The gap of a halide in r²SCAN+rVV10 is typically 25 to 35% too narrow, by our tests."], "caution": "The crystal's structure or ground state is in some doubt; see the notes after the results.", "structure": {"origin_choice": 2, "cell": {"a": 6.921, "c": 13.847}, "sites": [["Na", "4a", 0, 0.75, 0.125], ["Ac", "4b", 0, 0.25, 0.375], ["Cl", "16f", 0.2513, 0, 0]], "relaxed_in": "r²SCAN+rVV10", "starting_structure": "a calculated one from the Alexandria database"}, "values": {"electron_mass_mₑ": 1.0, "electron_masses_by_direction_mₑ": {"in the ab plane": 0.9, "along c": 1.3}, "electron_density_of_states_mass_mₑ": 1.6, "effective_density_of_conduction_states_at_300_K_per_cm3": 5e+19, "conduction_bottom_at": "near k = (0, 0, 0.86)", "distance_to_the_next_conduction_band_eV": 0.0, "hole_mass_mₑ": 1.5, "hole_masses_by_direction_mₑ": {"in the ab plane": 2.0, "along c": 0.97}, "hole_density_of_states_mass_mₑ": 1.5, "effective_density_of_valence_states_at_300_K_per_cm3": 4.5e+19, "valence_top_at": "Γ", "distance_to_the_next_valence_band_eV": 0.22}, "ground_state": {"method": "r²SCAN+rVV10", "program": "dft", "energy_above_hull_meV_per_atom": 60, "magnetic_order": "none"}, "notes_on_the_results": {"notes": ["The remaining notes are on the crystal's structure and ground state.", "Another structure of this formula, one built by analogy with a form of NaErCl₄, in space group P2/c, lies 24 meV per atom below the crystal."]}, "run_times": {"this_property": ["r²SCAN+rVV10 single point with band energies, 3 runs (12 atoms, 32 k-points): from 32 s (bands at 1 k-point) to 47 s (bands at 25 k-points) on 4 vCPUs (Intel Xeon), summing to 2.0 min.", "r²SCAN+rVV10 single point with band energies, 4 runs (12 atoms, 32 k-points): from 10 s (bands at 109 k-points) to 52 s (bands at 320 k-points) on 16 vCPUs, summing to 1.7 min.", "BoltzTraP2, band interpolation and Boltzmann transport (12 atoms, 9 bands, 253 irreducible k-points): 7 s on 4 vCPUs (AMD EPYC).", "Together these used 36 vCPU-minutes."]}}